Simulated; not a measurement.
{"formula": "CdZn3O4", "space_group": "Pmn2_1", "property": "point defect", "of": {"defect": "F on O's site", "site": ["O", "2a", 0, 0.8025, 0.129]}, "method": {"name": "HSE06 supercell at one k-point, with the atoms held where r²SCAN left them after a search in PBEsol, and corrected for its size", "program": "VASP 6.6.1, with our DFT code for the band gap and the permittivities, and pydefect 0.10.1 for the correction"}, "notes": ["Charges from +1 to −1 were calculated, in a supercell of 64 atoms whose images lie 10.3 Å apart. There, at one mean-value k-point, away from Γ, VASP relaxed twelve defect structures with PBEsol, and then, with r²SCAN, the best at each charge that the defect held. A relaxation stops, often at its first step in the second functional, once it is predicted to gain under 4 meV more in the first or 8 meV in the second, and that gain is counted. One that runs out of steps may have up to 50 meV left. The size correction (after Kumagai and Oba) uses a static permittivity of 9.7 to 10.6 by axis. Of three sites it is on the one that is lowest at a charge of +1, by 0.01 and 0.03 eV in PBEsol. Its other charges were started only there, and on another site its levels may differ.", "Only the nearest neighbours are listed, so longer bonds may be left out.", "A shallow level's depth isn't the hybrid's own, since the model takes its mass and permittivity from the study in r²SCAN.", "The remaining notes are on the crystal's structure and ground state.", "The gap of an oxide of Zn, Cd, In or tetravalent Sn in r²SCAN is often half the real one."], "caution": "Some of these results are doubtful; see the notes after them.", "structure": {"cell": {"a": 6.657, "b": 5.757, "c": 5.338}, "sites": [["Cd", "2a", 0, 0.1637, 0], ["Zn", "2a", 0, 0.8226, 0.4986], ["Zn", "4b", 0.2486, 0.3361, 0.5005], ["O", "2a", 0, 0.1585, 0.583], ["O", "2a", 0, 0.8025, 0.129], ["O", "4b", 0.2325, 0.6545, 0.6319]], "relaxed_in": "r²SCAN", "starting_structure": "a calculated one from the Alexandria database"}, "values": {"host_band_gap_eV": 1.99, "stable_charges": [1, 0], "further_charges_may_be_stable": true, "transition_levels": [{"charges": "+1/0", "above_valence_band_eV": 1.96, "below_conduction_band_eV": 0.02, "kind": "shallow donor"}]}, "ground_state": {"method": "r²SCAN", "program": "our DFT code", "energy_above_hull_meV_per_atom": 25, "magnetic_order": "none"}, "notes_on_the_results": {"notes": ["VASP then ran HSE06 on two of the defect's structures and on the perfect cell, with the atoms held. Those are the states that were stable in r²SCAN or might become so, and the hybrid hasn't tested any other charge. The valence-band top is the perfect cell's highest level, moved by r²SCAN's step from its k-point to the true top, and the gap of 2.0 eV is HSE06's by our DFT code.", "As the Fermi level rises through the gap, the defect's charge goes from +1 to 0. (+1/0) is shallow: no deeper state of its electron was found, and a hydrogen-like model with a calculated band mass of 0.17 free-electron masses binds it by roughly 0.023 eV. No negative state was found to be stable in the gap.", "Counting from the valence-band top, the study from r²SCAN's energies, in the same gap, has (+1/0) shallow, about 0.023 eV from the conduction-band bottom by a hydrogen-like model.", "At a charge of +1, it has 3 Zn at 2.18 Å and 1 Cd at 2.34 Å, where O had 3 Zn at 1.98 Å and 1 Cd at 2.19 Å.", "In HSE06 some of the charge is in a band at a charge of 0, so that state is left out.", "At a charge of −1 the extra electrons spread widely from each of the search's usual starting structures that settled in PBEsol, whose conduction band lies too low. So four distorted starting structures were relaxed again at a k-point where that band lies 1.00 eV higher. The lowest structure that kept those electrons localised gave no such state back at the usual k-point, with its atoms held. A DX centre isn't ruled out.", "These further numbers aren't settled. A state at a charge of 0 isn't counted, since some of the charge is in a band. If it is counted, then by HSE06's own states, at +1 and 0, (+1/0) lies 0.53 eV inside the conduction band. The energy of so spread an electron depends on the cell. At its one k-point, the perfect crystal's lowest empty level lies 0.94 eV above the conduction-band bottom, and the electron gains up to 0.16 eV by exchange with itself.", "The remaining notes are on the crystal's structure and ground state.", "Learned potentials relaxed some other structures of this formula and put them higher, and DFT didn't calculate them, so one may still be lower."], "on_the_method": {"known_error": "Twenty donors' levels were 0.13 eV from measured ones on average, but the eight deeper than 0.1 eV were 0.3 off and the worst 1.2."}}, "run_times": {"this_property": ["Our DFT code, r²SCAN single point (16 atoms, 48 k-points): 13 s on 4 vCPUs (Intel Xeon).", "Our DFT code, HSE06 single point (16 atoms, 90 k-points): 2.0 min on 16 vCPUs (Intel Xeon).", "Our DFT code, r²SCAN single point with band energies (16 atoms, 108 k-points, bands at 4 k-points): 26 s on 4 vCPUs (Intel Xeon).", "Our DFT code, r²SCAN DFPT Γ-point phonons, permittivity and Born charges with their ground state (16 atoms, 200 k-points, 990-point k-mesh for the density and further k-points of its own for the field's response): 4.9 min on 16 vCPUs (AMD EPYC).", "pydefect, finite-size charge corrections, 13 runs: 2 to 3 s each on 4 vCPUs (AMD EPYC), summing to 30 s.", "Its runs, timed or not, include those on the perfect crystal, and the semilocal search for the defect's structures."]}}